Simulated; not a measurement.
{"reaction": "Cu(Me-amd) → Cu + Me-amd", "what": "Loss of Me-amd from (N,N'-dimethylacetamidinato)copper as a radical, in the gas", "ligands": {"Me-amd": "N,N'-dimethylacetamidinato"}, "about": "Each species is calculated as one uncharged molecule in vacuum, in its lowest form found, whatever its form in a real solid, liquid or vapour. Molecules are chosen to fill series, and some have never been made.", "series": ["Loss of Me-amd from M(Me-amd) as a radical, in the gas", "Loss of X from CuX as a radical, in the gas"], "method": {"program": "The DFT code, in Gaussian basis sets, with all electrons and scalar relativity (X2C).", "structures": "Shapes, conformers and spins were searched with the learned potential OrbMol-v2. The lowest few of each spin were then relaxed in PBE0-D3(BJ), which also gave the harmonic vibrations. That used x2c-TZVPPall on C and H, and the energies' basis on other atoms.", "energies": "Single points on those structures, each with a search for lower electronic states, in x2c-TZVPPall (quadruple zeta from K on) with added diffuse functions, and with no counterpoise correction. Open shells are unrestricted, and so is a singlet where that lowers it. Each species has the spin that is lowest in ωB97M-V, which is the main method. ωB97M(2) is a double hybrid. Its second-order term can fail badly for a partly filled d shell, above all in the first row.", "CCSD(T)": "On restricted Hartree–Fock orbitals, in x2c-TZVPPall, plus MP2's change on going to x2c-QZVPPall with added diffuse functions. Hf to Hg instead have cc-pwCVTZ-PP and cc-pwCVQZ-PP, with core potentials. The valence is correlated, with any shells just under it, and the rest is frozen. It isn't extrapolated to a complete basis. Where CCSD(T)'s reference wasn't Hartree–Fock's lowest determinant, both runs of MP2 kept that reference, by maximum overlap. ", "thermal_terms": "An ideal gas at 1 bar, of rigid rotors with PBE0-D3(BJ)'s unscaled harmonic vibrations. The entropy of modes under about 100 cm⁻¹ is damped by Grimme's formula. Only one conformer counts, so entropies and free energies of floppy molecules are rough. All the methods share these terms, and the spin–orbit shift.", "charges_and_bond_orders": "Intrinsic charges and spin populations come from the DFT code's own form of intrinsic atomic orbitals, and bond orders are Wiberg–Mayer indices in similar orbitals.", "spin_orbit_coupling": "Only degenerate radicals' first-order lowering is counted, from their PBE0 orbitals, or for a free atom from the DFT code's built-in PBE atom."}, "check_against_measurements": "This reaction counts as unchecked, as the check had too few cases like it. On 30 measured transition metals' bond enthalpies (nearly all to F, Cl or methyl, and none of them to Zr or Hf), ωB97M-V is off by a mean of 18 kJ/mol (4.8%), and passes the marks that were set beforehand.", "check_of_the_search": "Of 139 random reactions that were searched again, with 2.5 times the effort and other random starts, 0 of 263 species and 2 of 32 saddles came out over 4 kJ/mol lower. The largest fall in a barrier was 41 kJ/mol (13%). The reaction enthalpies moved by a mean of 0.1 kJ/mol (0.04%). That leaves out 1 whose repeat hadn't ended.", "doubts": ["Some of these results are doubtful; see the notes after them."], "products_less_reactants": {"enthalpy_at_298_K_kJ_per_mol": {"ωB97M-V": 258.9, "PBE0-D3(BJ)": 236.7, "r²SCAN-D4": 248.1, "ωB97M(2)": 272.9, "CCSD(T)": 280.8}, "agreement": "The 5 values agree on its sign. They span 44 kJ/mol, or 17% of ωB97M-V's.", "its_parts_kJ_per_mol": {"ωB97M-V electronic energy": 264.8, "spin–orbit shift": 0.0, "PBE0-D3(BJ) zero-point energy": -7.3, "heating to 298 K": 1.5}, "PBE0-D3(BJ)_entropy_at_298_K_J_per_mol_K": 131, "ωB97M-V_Gibbs_energy_at_1_bar_kJ_per_mol": {"298 K": 220, "500 K": 193, "700 K": 165}, "D3(BJ)_dispersion's_part_of_PBE0's_value_kJ_per_mol": 7.9}, "the_broken_bond_in_PBE0-D3(BJ)": {"ligand": "Me-amd", "binds": "by 2 of its 2 possible donor atoms", "distances_Å": {"Cu–N": [1.998, 2.003]}, "sum_of_those_bonds'_orders": 0.68, "ligand's_intrinsic_charge_e": -0.61, "ligand's_Bader_charge_e": -0.57, "electronic_energy_to_part_the_unrelaxed_fragments_kJ_per_mol": 265, "their_relaxation_afterwards_kJ_per_mol": {"the rest": 0, "the ligand": -24}}, "ceilings_on_the_rate": {"method": "A rough ceiling, as no path was searched: the equilibrium constant, times the rate at which the two products would rejoin if every collision of hard spheres 5 Å across did so, and at most kT/h. A barrier to rejoining, a change of spin or the need to line up makes the real rate lower, perhaps by powers of ten. It's the forward rate alone, in the high-pressure limit, so a small molecule at a reactor's pressure can be far slower, and a surface far faster. The rates aren't checked against measurements, and an error of 10 kJ/mol changes one 8-fold at 300 °C. The methods share their entropies, whose error can be tenfold too, and isn't in the spread.", "200 °C": {"log10_of_the_rate_per_s": {"ωB97M-V": -11.9, "PBE0-D3(BJ)": -9.4, "r²SCAN-D4": -10.7, "ωB97M(2)": -13.4, "CCSD(T)": -14.3}, "spread_across_methods_in_powers_of_ten": 4.9, "in_ωB97M-V": {"set_by": "the products' parting", "ΔH_kJ_per_mol": 259, "log10_of_the_prefactor_of_exp(−ΔH/RT)_per_s": 16.7}}, "300 °C": {"log10_of_the_rate_per_s": {"ωB97M-V": -6.9, "PBE0-D3(BJ)": -4.9, "r²SCAN-D4": -5.9, "ωB97M(2)": -8.2, "CCSD(T)": -8.9}, "spread_across_methods_in_powers_of_ten": 4.0, "in_ωB97M-V": {"set_by": "the products' parting", "ΔH_kJ_per_mol": 259, "log10_of_the_prefactor_of_exp(−ΔH/RT)_per_s": 16.7}}, "400 °C": {"log10_of_the_rate_per_s": {"ωB97M-V": -3.4, "PBE0-D3(BJ)": -1.7, "r²SCAN-D4": -2.5, "ωB97M(2)": -4.5, "CCSD(T)": -5.1}, "spread_across_methods_in_powers_of_ten": 3.4, "in_ωB97M-V": {"set_by": "the products' parting", "ΔH_kJ_per_mol": 259, "log10_of_the_prefactor_of_exp(−ΔH/RT)_per_s": 16.7}}}, "species": [{"species": "Cu(Me-amd)", "name": "(N,N'-dimethylacetamidinato)copper", "formula": "C4H9CuN2", "spin": "singlet", "spins_tried": ["singlet", "triplet"], "starts_relaxed": {"by the learned potential": 30, "by DFT, until clearly higher": 2}, "in_PBE0-D3(BJ)": {"bonds_to_the_centre": [{"ligand": "Me-amd", "count": 1, "binds": "by 2 of its 2 possible donor atoms", "distances_Å": {"Cu–N": [1.998, 2.003]}, "sum_of_those_bonds'_orders": 0.68, "ligand's_intrinsic_charge_e": -0.61}], "angles_degrees": {"N–Cu–N": [68]}, "centre's_charge_e": {"intrinsic": 0.61, "Bader": 0.57}, "dipole_moment_D": 0.3, "highest_filled_level_eV": -5.13, "orbital_gap_eV": 3.56, "zero_point_energy_kJ_per_mol": 341.4, "entropy_at_298_K_J_per_mol_K": 397, "strongest_harmonic_infrared_bands_[cm⁻¹,km/mol]": [[1428, 173], [1577, 525], [2969, 148], [2978, 106], [3020, 61]], "atoms_Å": "Cu 0.000 0.000 0.000; C 0.724 -2.687 -1.802; N -0.009 -1.637 -1.154; C -1.326 -1.531 -1.230; C -2.192 -2.481 -2.001; N -1.847 -0.509 -0.567; C -3.260 -0.265 -0.552; H 0.616 -2.678 -2.895; H 1.785 -2.560 -1.588; H 0.446 -3.690 -1.450; H -2.912 -2.957 -1.332; H -1.613 -3.255 -2.499; H -2.768 -1.935 -2.752; H -3.673 -0.065 -1.551; H -3.837 -1.097 -0.122; H -3.464 0.613 0.059"}}, {"species": "Cu", "name": "copper atom", "formula": "Cu", "spin": "doublet", "⟨S²⟩_in_ωB97M-V": 0.75, "in_PBE0-D3(BJ)": {"centre's_intrinsic_spin_population": 1.0, "dipole_moment_D": 0.0, "highest_filled_level_eV": -5.53, "orbital_gap_eV": 2.73, "zero_point_energy_kJ_per_mol": 0.0, "entropy_at_298_K_J_per_mol_K": 166, "atoms_Å": "Cu 0.000 0.000 0.000"}}, {"species": "Me-amd", "name": "the neutral radical of the N,N'-dimethylacetamidinato ligand", "formula": "C4H9N2", "smiles": "C[N]C(C)=NC", "spin": "doublet", "⟨S²⟩_in_ωB97M-V": 0.786}], "notes_on_the_results": {"doubts": ["The DFT code warned of Cu in CCSD(T) (reference not lowest), so that method's value is less sure.", "The DFT code warned of Me-amd in CCSD(T) (reference not lowest), so that method's value is less sure."]}, "run_times": ["search over shapes, conformers and spins, with the learned potential OrbMol-v2, 2 runs (15 to 16 atoms): 58 to 67 s each on 4 vCPUs (AMD EPYC).", "PBE0-D3(BJ) relaxations and vibrations, in the DFT code (16 atoms): 231 s on 8 vCPUs (AMD EPYC).", "single points in four functionals, with PBE0's charges and bond orders, in the DFT code (16 atoms): 340 s on 8 vCPUs (AMD EPYC).", "PBE0-D3(BJ) relaxations and vibrations, in the DFT code, 2 runs (1 to 15 atoms): 16 to 69 s each on 4 vCPUs (AMD EPYC).", "single points in four functionals, with PBE0's charges and bond orders, in the DFT code, 2 runs (1 to 15 atoms): 23 to 68 s each on 4 vCPUs (AMD EPYC).", "CCSD(T) in a triple-zeta basis, and MP2 in a quadruple-zeta one, in the DFT code, 3 runs (15 to 16 atoms): 331 to 522 s each on 16 vCPUs (AMD EPYC).", "CCSD(T) in a triple-zeta basis, and MP2 in a quadruple-zeta one, in the DFT code, 2 runs (1 atoms): 8 to 10 s each on 4 vCPUs (AMD EPYC).", "PBE0-D3(BJ) single points of the two unrelaxed fragments, in the DFT code (1 atoms): 11 s on 4 vCPUs (AMD EPYC)."]}